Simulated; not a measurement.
{"property": "binding energies and charge levels of a defect pair", "host": "wurtzite GaN", "formula": "GaN", "space_group": "P6_3mc", "defect": "Mn on a site of Ga next to an interstitial Be", "symbol": "Mn_Ga–Be_i", "method": "The defects' values and the gaps are calculated by DFT, and not measured. The main ones are the hybrid HSE06's, with r²SCAN's beside them where those were obtained. The program is the DFT code, a plane-wave PAW code, at 420 eV, with one mean-value k-point in each supercell. In every functional the cell is held at r²SCAN's lattice, and the host's sites and the distances between them are r²SCAN's. At each charge r²SCAN relaxed many starts in the small cell (sites, bonds made or broken, spins and random moves), and the best of those in the main cell. HSE06 then relaxed the best few at the charges that might be stable, with further starts where a carrier might settle on one atom. Charged cells have Kumagai and Oba's correction (Phys. Rev. B 89, 195205), by our own code, with the static permittivity. Band edges are the perfect crystal's in the same functional, a hybrid's from a coarse mesh plus r²SCAN's change to a fine one, and they aren't shifted to the measured gap. As a check of the size, r²SCAN's lowest structures were relaxed again in the large cell. There is no spin–orbit coupling, dispersion term or vibrational energy. Each run's spin is collinear and fixed. Open shells with no net spin were tried only on dangling bonds in a covalent crystal, or where some moments had turned over by themselves. Holes on separate anions were mostly tried only with parallel spins, so their net spin is undecided.", "known_error": "Against 60 measured levels of pairs, most of them in Si and none a deep one in an oxide, this method's HSE06 missed by 0.09 eV on average and by at most 0.42, so close levels or spins may be in the wrong order, and 14 of the 60 came out metastable or at or beyond a band's edge. Against 18 measured binding energies HSE06 missed by 0.21 eV on average and by at most 0.74, nearly always binding too strongly. Other functionals' values weren't checked against measurements. Levels in wide-gap oxides and nitrides are probably less sure, since they move with the share of exact exchange. The large cell moved about 95% of r²SCAN's levels and bindings by 0.09 eV or less, though it tends to move a layered host's further. Searching 61 defects again, with three times the random moves, found a lower state in HSE06 for 5 of them, by 0.2 to 0.5 eV, and at 7 of 183 stable charges.", "definitions": "The two parts are nearest neighbours of their kinds of site, and an interstitial lies beside its partner or on an atom beside it. A binding energy is the separate parts' energy less the pair's, so it's positive where they attract. At a fixed charge the parts share it in the cheapest way that their counted states allow, which may leave a hole (h⁺) or an electron (e⁻) to the crystal. At a given Fermi level each has its own stable charge, and electrons come and go at that level. A neutral defect is the lowest of its neutral state and its charged ones with their carriers given to the crystal, at the band's edge or self-trapped. Each charge has the lowest sites, shape and spin that were found for it, so a level may join states on unlike sites. Levels are thermodynamic. Stable charges, structures and unlabelled values are HSE06's. A level at or just beyond an edge is of a localised state, and may lie inside the real gap, above all where HSE06's is too narrow. Another functional's values are for the same charges, from its own valence band, and may lie outside its own gap. They're left out where no such state was obtained in it, or its lowest isn't counted. A state isn't counted if a carrier has over 30% of its weight spread on the far half of the atoms, so shallow, hydrogen-like levels are missing, and such a donor or acceptor shows as charged across the gap. Nor is one in which the host breaks down at an extreme charge, by joining its anions with more holes than the parts bring or by further atoms leaving their sites, though most that have a milder charge's shape do count, as do most pairs with v_O at +2. Such states weren't searched in full. A state's energy is its cell's less the perfect cell's, with its electrons exchanged at the valence band's top and no reservoir for its atoms. Its nearest atoms are in Å from its middle. An atom's moment is the spin in its share of the cell, which can be a neighbour's dangling bond's. A small v is a vacancy.", "notes_with_values_in_HSE06_unless_they_name_another_method": [], "band_gap_eV": {"HSE06": 3.2, "r2SCAN": 2.35}, "binding_energies": {"at_fixed_charge": [{"reaction": "Mn_Ga(+1) + Be_i(+2) → Mn_Ga–Be_i(+3)", "binding_eV": {"HSE06": -0.39, "r2SCAN": -0.43, "r2SCAN_in_the_large_cell": -0.4}}, {"reaction": "Mn_Ga(0) + Be_i(+2) → Mn_Ga–Be_i(+2)", "binding_eV": {"HSE06": 0.44, "r2SCAN": 0.43, "r2SCAN_in_the_large_cell": 0.44}}, {"reaction": "Mn_Ga(-1) + Be_i(+2) → Mn_Ga–Be_i(+1)", "binding_eV": {"HSE06": 1.33, "r2SCAN": 1.35, "r2SCAN_in_the_large_cell": 1.34}}], "by_fermi_level_in_HSE06": [{"fermi_level": "the valence band's top", "reaction": "Mn_Ga(+2) + Be_i(+2) + e⁻ → Mn_Ga–Be_i(+3)", "binding_eV": {"HSE06": -0.83}}, {"fermi_level": "mid-gap", "reaction": "Mn_Ga(0) + Be_i(+2) + e⁻ → Mn_Ga–Be_i(+1)", "binding_eV": {"HSE06": 1.33}}, {"fermi_level": "the conduction band's bottom", "reaction": "Mn_Ga(-1) + Be_i(+2) → Mn_Ga–Be_i(+1)", "binding_eV": {"HSE06": 1.33}}], "between_neutral_defects_in_HSE06": {"binding_eV": {"HSE06": 2.93}, "with_their_carriers_in_the_crystal": ["Mn_Ga–Be_i(+1)", "Be_i(+2)"]}}, "stable_charges_in_HSE06": [3, 2, 1], "charge_transition_levels": [{"transition": "(+3/+2)", "above_valence_band_eV": {"HSE06": 0.02, "r2SCAN": -0.05, "r2SCAN_in_the_large_cell": -0.03}, "below_conduction_band_in_HSE06_eV": 3.17}, {"transition": "(+2/+1)", "above_valence_band_eV": {"HSE06": 0.71, "r2SCAN": 0.5, "r2SCAN_in_the_large_cell": 0.51}, "below_conduction_band_in_HSE06_eV": 2.49}], "parts_alone": {"Mn_Ga": {"stable_charges_in_HSE06": [2, 1, 0, -1], "charge_transition_levels": [{"transition": "(+2/+1)", "above_valence_band_eV": {"HSE06": 0.44, "r2SCAN": 0.38, "r2SCAN_in_the_large_cell": 0.4}, "below_conduction_band_in_HSE06_eV": 2.76}, {"transition": "(+1/0)", "above_valence_band_eV": {"HSE06": 0.86, "r2SCAN": 0.81, "r2SCAN_in_the_large_cell": 0.8}, "below_conduction_band_in_HSE06_eV": 2.34}, {"transition": "(0/-1)", "above_valence_band_eV": {"HSE06": 1.6, "r2SCAN": 1.42, "r2SCAN_in_the_large_cell": 1.41}, "below_conduction_band_in_HSE06_eV": 1.6}]}, "Be_i": {"stable_charges_in_HSE06": [2], "charge_transition_levels": []}}, "states": [{"method": "HSE06", "charge": 4, "stable_for_fermi_levels_eV": null, "net_spin_μB": 2, "structure": "One Be lies between the sites, with 3 N at 1.66 to 1.70 Å, 5 Ga at 2.26 to 2.55 Å and 1 Mn at 2.58 Å. One Mn lies on a 4-fold site of Ga, with 4 N at 1.77 to 1.87 Å and 1 Be at 2.58 Å. Those two atoms are 2.58 Å apart. Its largest moments, in μB, are 2.19 on Mn.", "energy_eV": {"HSE06": -207.426}, "of_which_Kumagai_Oba_correction_eV": 2.782}, {"method": "HSE06", "charge": 3, "stable_for_fermi_levels_eV": [0.0, 0.02], "net_spin_μB": 3, "structure": "One Be lies between the sites, with 3 N at 1.66 to 1.67 Å and 6 Ga at 2.25 to 2.60 Å. One Mn lies on a 4-fold site of Ga, with 4 N at 1.86 to 2.14 Å. Those two atoms are 3.78 Å apart. Its largest moments, in μB, are 3.18 on Mn, -0.10 on N and -0.10 on N.", "energy_eV": {"HSE06": -208.217}, "of_which_Kumagai_Oba_correction_eV": 1.598, "nearest_atoms": ["Be 1.60 0.92 -0.43", "Mn -1.60 -0.92 0.43", "N 0.17 0.10 -0.21", "N 3.02 0.08 -0.19", "N 1.58 2.58 -0.20", "N -1.63 -2.69 -0.13", "N -3.15 -0.07 -0.13", "N -1.62 -0.93 2.30", "Ga 3.33 1.92 0.60", "Ga 1.59 -1.11 0.58", "Ga -0.17 1.93 0.58", "Ga 3.19 -0.03 -2.23", "Ga 1.57 2.77 -2.23", "Ga -0.03 -0.02 -2.24"], "next_state_found": {"method": "HSE06", "higher_by_eV": {"HSE06": 0.23}, "net_spin_μB": 3, "structure": "One Be lies between the sites, with 3 N at 1.65 to 1.67 Å, 5 Ga at 2.25 to 2.59 Å and 1 Mn at 2.61 Å. One Mn lies on a 4-fold site of Ga, with 4 N at 1.85 to 2.02 Å and 1 Be at 2.61 Å. Those two atoms are 2.61 Å apart. Its largest moments, in μB, are 3.08 on Mn."}}, {"method": "HSE06", "charge": 2, "stable_for_fermi_levels_eV": [0.02, 0.71], "net_spin_μB": 4, "structure": "One Be lies between the sites, with 3 N at 1.64 to 1.67 Å and 6 Ga at 2.24 to 2.61 Å. One Mn lies on a 4-fold site of Ga, with 4 N at 1.93 to 2.21 Å. Those two atoms are 3.84 Å apart. Its largest moments, in μB, are 3.85 on Mn.", "energy_eV": {"HSE06": -208.193}, "of_which_Kumagai_Oba_correction_eV": 0.764, "nearest_atoms": ["Be 1.62 0.93 -0.43", "Mn -1.62 -0.93 0.43", "N 0.21 0.12 -0.23", "N 3.05 0.09 -0.19", "N 1.60 2.59 -0.19", "N -1.62 -0.94 2.35", "N -1.57 -2.80 -0.14", "N -3.22 0.05 -0.15", "Ga 3.35 1.93 0.60", "Ga 1.57 -1.10 0.57", "Ga -0.17 1.91 0.57", "Ga 3.20 -0.02 -2.23", "Ga 1.58 2.78 -2.23", "Ga -0.02 -0.01 -2.22"], "next_state_found": {"method": "HSE06", "higher_by_eV": {"HSE06": 0.13}, "net_spin_μB": 4, "structure": "One Be lies between the sites, with 3 N at 1.66 to 1.71 Å, 4 Ga at 2.26 to 2.61 Å and 1 Mn at 2.30 Å. One Mn lies 0.37 Å from a 4-fold site of Ga, with 4 N at 1.87 to 2.13 Å and 1 Be at 2.30 Å. Those two atoms are 2.30 Å apart. Its largest moments, in μB, are 3.77 on Mn."}}, {"method": "HSE06", "charge": 1, "stable_for_fermi_levels_eV": [0.71, 3.2], "net_spin_μB": 5, "structure": "One Mn lies 0.32 Å from a 4-fold site of Ga, with 4 N at 1.97 to 2.18 Å and 1 Be at 2.28 Å. One Be lies between the sites, with 3 N at 1.66 to 1.72 Å, 4 Ga at 2.26 to 2.61 Å and 1 Mn at 2.28 Å. Those two atoms are 2.28 Å apart. Its largest moments, in μB, are 4.49 on Mn.", "energy_eV": {"HSE06": -207.484}, "of_which_Kumagai_Oba_correction_eV": 0.225, "nearest_atoms": ["Mn 0.89 -0.51 0.49", "Be -0.89 0.51 -0.49", "N -1.01 -1.14 -0.36", "N 0.48 1.44 -0.36", "N -2.37 1.37 -0.33", "N 2.42 -1.40 -0.39", "N 0.66 -0.38 2.47", "Ga -0.94 2.58 0.43", "Ga -2.70 -0.48 0.43", "Ga 0.66 1.48 -2.36", "Ga -0.95 -1.32 -2.36", "Ga -2.54 1.47 -2.35"], "next_state_found": {"method": "HSE06", "higher_by_eV": {"HSE06": 0.04}, "net_spin_μB": 5, "structure": "One Be lies between the sites, with 3 N at 1.62 to 1.67 Å and 5 Ga at 2.23 to 2.56 Å. One Mn lies on a 4-fold site of Ga, with 4 N at 2.06 to 2.21 Å. Those two atoms are 3.81 Å apart. Its largest moments, in μB, are 4.55 on Mn."}}, {"method": "HSE06", "charge": 0, "stable_for_fermi_levels_eV": null, "net_spin_μB": 4, "structure": "One Mn lies on a 4-fold site of Ga, with 4 N at 2.05 to 2.18 Å and 1 Be at 2.27 Å. One Be lies between the sites, with 3 N at 1.71 to 1.80 Å, 1 Mn at 2.27 Å and 5 Ga at 2.29 to 2.45 Å. Those two atoms are 2.27 Å apart. Its largest moments, in μB, are 4.23 on Mn and -0.25 on Be.", "energy_eV": {"HSE06": -203.997}, "of_which_Kumagai_Oba_correction_eV": 0}], "search": {"charges_tried": [0, 1, 2, 3, 4, 5, 6], "r2SCAN_relaxations_in_the_small_cell": 446, "r2SCAN_relaxations_in_the_main_cell": 54, "HSE06_relaxations": 19}, "host_crystal": {"lattice": "relaxed in r²SCAN", "primitive_cell_Å": ["3.1830 0.0000 0.0000", "-1.5915 2.7566 0.0000", "0.0000 0.0000 5.1833"], "atoms_Å": ["Ga 0.0000 1.8377 0.0001", "Ga 1.5915 0.9189 2.5917", "N 0.0000 1.8377 1.9530", "N 1.5915 0.9189 4.5447"], "static_permittivity_in_r2SCAN_xx_yy_zz": [9.6, 9.6, 10.6], "supercells": {"small": {"atoms": 72, "nearest_image_Å": 9.9}, "main": {"atoms": 156, "nearest_image_Å": 12.6, "matrix": [[3, -1, 1], [-2, -3, 2], [1, -2, -2]], "k_point": [0.23, 0.27, 0.25]}, "large": {"atoms": 312, "nearest_image_Å": 16.4}}}, "run_times": ["search of many r²SCAN relaxations, four at a time, in the small cell, 10 runs (72 to 73 atoms): 609 to 2,423 s each on 16 vCPUs (AMD EPYC).", "r²SCAN relaxation, in the main cell, 55 runs: 49 to 493 s each on 8 vCPUs (AMD EPYC, Intel Xeon).", "HSE06 band edges, in the primitive cell (4 atoms): 11 s on 32 vCPUs (AMD EPYC).", "r²SCAN band edges, in the primitive cell, 2 runs (4 atoms): 6 to 9 s each on 32 vCPUs (AMD EPYC).", "HSE06 relaxation, in the main cell, 20 runs: 6 to 18 s each on one H100.", "r²SCAN relaxation, in the large cell: 58 s on 32 vCPUs (AMD EPYC).", "r²SCAN relaxation, in the large cell, 3 runs: 9 to 11 s each on one H100."]}